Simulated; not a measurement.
{"formula": "ScIr6Al5", "space_group": "Immm", "property": "electric field gradients and quadrupole couplings", "method": {"name": "r²SCAN", "program": "dft", "known_error": "These runs use's own PAW data, which differ from the ground state's."}, "notes": ["The gradients are for atoms at rest. Vzz is the tensor's principal value of largest size. A coupling is the size of eQVzz/h, for the isotope's tabulated quadrupole moment Q (Stone, IAEA, INDC(NDS)-0833, 2021). A site's number counts its element's sites in the structure's order.", "Spin–orbit coupling is left out, which can move the gradients at and beside Ir. In our tests it moved some heavy elements' by next to nothing, and Bi's in Bi₂Se₃ by over half."], "caution": "Some of these results are doubtful; see the notes after them.", "values": {"sites": {"Sc": {"Vzz_1e21_V_per_m2": -0.22, "asymmetry": 0.01, "isotope": "45Sc", "quadrupole_coupling_size_MHz": 1.19, "highest_NQR_line_MHz": 0.256}, "Ir1": {"Vzz_1e21_V_per_m2": 3.13, "asymmetry": 0.7, "Vzz_axis": "along a", "isotope": "191Ir", "quadrupole_coupling_size_MHz": 61.7, "highest_NQR_line_MHz": 33.3}, "Ir2": {"Vzz_1e21_V_per_m2": 3.24, "asymmetry": 0.63, "Vzz_axis": "at 28° to its shortest bond (to Al)", "isotope": "191Ir", "quadrupole_coupling_size_MHz": 64.0, "highest_NQR_line_MHz": 34.0}, "Al1": {"Vzz_1e21_V_per_m2": -1.1, "asymmetry": 0.79, "isotope": "27Al", "quadrupole_coupling_size_MHz": 3.89, "highest_NQR_line_MHz": 1.07}, "Al2": {"Vzz_1e21_V_per_m2": 0.1, "asymmetry": 0.62, "isotope": "27Al", "quadrupole_coupling_size_MHz": 0.346, "highest_NQR_line_MHz": 0.097}, "Al3": {"Vzz_1e21_V_per_m2": 0.56, "asymmetry": 0.74, "isotope": "27Al", "quadrupole_coupling_size_MHz": 1.98, "highest_NQR_line_MHz": 0.548}}}, "structure": {"cell": {"a": 4.282, "b": 6.07, "c": 12.833}, "sites": [["Sc", "2a", 0, 0, 0], ["Ir", "4h", 0, 0.2396, 0.5], ["Ir", "8l", 0, 0.2551, 0.1701], ["Al", "2d", 0.5, 0, 0.5], ["Al", "4i", 0, 0, 0.3323], ["Al", "4j", 0.5, 0, 0.165]], "relaxed_in": "r²SCAN", "starting_structure": "a calculated one from the Alexandria database"}, "ground_state": {"method": "r²SCAN", "program": "dft", "energy_above_hull_meV_per_atom": 3, "magnetic_order": "none"}, "notes_on_the_results": {"notes": ["At Ir2, a coarser mesh of k-points changes the gradient by 6%.", "By Löwdin's projections in the DFT code, Ir1's d orbitals hold 8.16 electrons, and dxy + dx²−y² − (dxz + dyz)/2 − dz² is +0.01, with z along the axis of Vzz; Ir2's d orbitals hold 8.17 electrons, and dxy + dx²−y² − (dxz + dyz)/2 − dz² is +0.01, with z along the axis of Vzz. These counts move charge from anions to cations, so they compare only between sites with like neighbours, and to about 0.03 electron. A positive imbalance makes Vzz more positive, but uneven p orbitals, which aren't counted, often outweigh it.", "The gradient at Ir1 and Ir2 is less sure than the known error says.", "At Sc, Al1, Al2 and Al3, a coarser mesh of k-points may change the gradient by up to a quarter, or by 0.04 × 10²¹ V/m² where it is small."]}, "run_times": {"this_property": ["r²SCAN single point with electric field gradients (12 atoms, 1,125 k-points): 1.9 min on 4 vCPUs (Intel Xeon).", "r²SCAN single point with electric field gradients on a coarser k-mesh as a check (12 atoms, 540 k-points): 41 s on 4 vCPUs (Intel Xeon).", "r²SCAN single point (12 atoms, 540 k-points): 27 s on 4 vCPUs (AMD EPYC).", "Together these used 12 vCPU-minutes."]}}